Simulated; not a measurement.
{"formula": "CdZnTe2", "space_group": "I-42d", "property": "Bader charges", "method": {"name": "r²SCAN+rVV10, with Bader's analysis of the density", "program": "our DFT code", "known_error": "In our tests on over 100 crystals, our DFT code's and VASP's mean charges of an element differed by 0.01 e in the median, and by about 0.3 e at most, in perchlorates, where our DFT code's match a calculation with all the electrons."}, "notes": ["A Bader charge is not an oxidation state: in a salt it's usually smaller, and in an alloy it also counts how the atoms share the space.", "Our own script averages the atoms' charges, and gives any maximum of the density on a bond between two like atoms of a non-metal or metalloid to those atoms.", "The values leave out spin–orbit coupling.", "The remaining notes are on the crystal's structure and ground state.", "Only estimates put some other structures of this formula higher, so one may still be lower. They rest partly on a stored DFT result in VASP's r²SCAN+rVV10, shifted by a fit to the scale of our DFT code's r²SCAN+rVV10, and partly on a structure that a learned potential relaxed, and DFT didn't.", "The gap in r²SCAN+rVV10 is typically 20 to 30% too narrow, by our tests.", "With spin–orbit coupling a gap in r²SCAN+rVV10 is usually too narrow, so it needn't be nearer the real one than the gap without."], "values": {"mean_charges_e": {"Cd": 0.6, "Zn": 0.61, "Te": -0.6}, "mean_basin_volumes_Å3": {"Cd": 24.2, "Zn": 17.0, "Te": 41.7}}, "structure": {"cell": {"a": 6.321, "c": 12.481}, "sites": [["Cd", "4a", 0, 0, 0], ["Zn", "4b", 0, 0, 0.5], ["Te", "8d", 0.2745, 0.25, 0.125]], "relaxed_in": "r²SCAN+rVV10", "starting_structure": "a calculated one from the Materials Project"}, "ground_state": {"method": "r²SCAN+rVV10", "program": "our DFT code", "energy_above_hull_meV_per_atom": 4, "magnetic_order": "none"}, "run_times": {"this_property": ["Our DFT code, r²SCAN+rVV10 single point with Bader charges (8 atoms, 147 k-points): 36 s on 4 vCPUs (Intel Xeon)."]}}